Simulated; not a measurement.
{"series": "dissociative adsorption, as the cover of the other sites changes (reaction: SiCl₄(g) → SiCl₃* + Cl*; crystal: Ge; face: (001)-2×1; at the two atoms of one dimer (bare Ge and bare Ge))", "what_changes": "the cover of the other sites", "about": "These values are gathered from the members' own records, and the series may have further members that aren't given here. A pair of members is compared in the methods that have both. The methods disagree on it if two put it in opposite orders, each by more than any stated margin, and it's otherwise too close to tell if one is within that margin. Signs are counted likewise. A percentage is null where the mean size is within the margin. Agreement between methods doesn't show that they're right.", "quantities": [{"quantity": "the barrier from the lowest earlier minimum on the surface to the saddle, in eV", "methods_and_checks": ["Plane-wave PAW DFT on slabs in the DFT code, with no zero-point terms. A learned potential proposed the structures, r²SCAN+rVV10 converged them, and any other method is a single point on those. This sort of step missed our check against measurements. Against 3 measured activation energies of hydrides' and HCl's sticking on Si(001) and Ge(001), with zero-point terms added and the lowest of our mechanisms for each, r²SCAN+rVV10 was off by 0.33 eV on average (98% of their mean size), and too low in each. On the same structures the error was 0.26 eV (77%) in HSE06-D3(BJ), 0.21 eV (62%) in rev-vdW-DF2, 0.19 eV (57%) in RPBE. An apparent activation energy of sticking is only a rough measure of the saddle's energy from the gas. RPBE has no dispersion term, so can put a state that dispersion binds, as it does a large adsorbed molecule, far too high. The methods' agreement is therefore also counted without it. A value “on a cluster” is a hybrid's on the slab, corrected to the named method on a cluster that is cut from it, and so isn't independent of that hybrid's."], "members": [{"member": "Cl", "r²SCAN+rVV10": 0.88, "HSE06-D3(BJ)": 0.88, "rev-vdW-DF2": 0.93, "RPBE": 1.06, "ωB97M-V on a cluster": 1.07}, {"member": "H", "r²SCAN+rVV10": 0.5, "HSE06-D3(BJ)": 0.5, "rev-vdW-DF2": 0.51, "RPBE": 0.57, "ωB97M-V on a cluster": 0.61}], "agreement": {"margin": 0.03, "all methods but RPBE and ωB97M-V on a cluster": {"on_each_member's_sign": {"agree": 2, "disagree": 0}, "on_each_pair's_order": {"agree": 1, "disagree": 0}}, "all methods": {"on_each_member's_sign": {"agree": 2, "disagree": 0}, "on_each_pair's_order": {"agree": 1, "disagree": 0}}, "HSE06-D3(BJ) against r²SCAN+rVV10": {"on_each_member's_sign": {"agree": 2, "disagree": 0}, "on_each_pair's_order": {"agree": 1, "disagree": 0}, "mean_difference": 0.0, "mean_absolute_difference_as_percent_of_the_mean_size": 0.0, "mean_absolute_difference_in_changes_between_members_as_percent_of_their_mean_size": 0.0}, "rev-vdW-DF2 against r²SCAN+rVV10": {"on_each_member's_sign": {"agree": 2, "disagree": 0}, "on_each_pair's_order": {"agree": 1, "disagree": 0}, "mean_difference": 0.03, "mean_absolute_difference_as_percent_of_the_mean_size": 4.3, "mean_absolute_difference_in_changes_between_members_as_percent_of_their_mean_size": 10.5}, "RPBE against r²SCAN+rVV10": {"on_each_member's_sign": {"agree": 2, "disagree": 0}, "on_each_pair's_order": {"agree": 1, "disagree": 0}, "mean_difference": 0.125, "mean_absolute_difference_as_percent_of_the_mean_size": 18.1, "mean_absolute_difference_in_changes_between_members_as_percent_of_their_mean_size": 28.9}, "ωB97M-V on a cluster against r²SCAN+rVV10": {"on_each_member's_sign": {"agree": 2, "disagree": 0}, "on_each_pair's_order": {"agree": 1, "disagree": 0}, "mean_difference": 0.15, "mean_absolute_difference_as_percent_of_the_mean_size": 21.7, "mean_absolute_difference_in_changes_between_members_as_percent_of_their_mean_size": 21.1}}}, {"quantity": "the largest rise on the whole way from the reactants to the products, any desorption included, in eV", "methods_and_checks": ["Plane-wave PAW DFT on slabs in the DFT code, with no zero-point terms. A learned potential proposed the structures, r²SCAN+rVV10 converged them, and any other method is a single point on those. This sort of step missed our check against measurements. Against 3 measured activation energies of hydrides' and HCl's sticking on Si(001) and Ge(001), with zero-point terms added and the lowest of our mechanisms for each, r²SCAN+rVV10 was off by 0.33 eV on average (98% of their mean size), and too low in each. On the same structures the error was 0.26 eV (77%) in HSE06-D3(BJ), 0.21 eV (62%) in rev-vdW-DF2, 0.19 eV (57%) in RPBE. An apparent activation energy of sticking is only a rough measure of the saddle's energy from the gas. RPBE has no dispersion term, so can put a state that dispersion binds, as it does a large adsorbed molecule, far too high. The methods' agreement is therefore also counted without it. A value “on a cluster” is a hybrid's on the slab, corrected to the named method on a cluster that is cut from it, and so isn't independent of that hybrid's."], "members": [{"member": "Cl", "r²SCAN+rVV10": 0.88, "HSE06-D3(BJ)": 0.88, "rev-vdW-DF2": 0.93, "RPBE": 1.34, "ωB97M-V on a cluster": 1.07}, {"member": "H", "r²SCAN+rVV10": 0.5, "HSE06-D3(BJ)": 0.5, "rev-vdW-DF2": 0.51, "RPBE": 0.86, "ωB97M-V on a cluster": 0.61}], "agreement": {"margin": 0.03, "all methods but RPBE and ωB97M-V on a cluster": {"on_each_member's_sign": {"agree": 2, "disagree": 0}, "on_each_pair's_order": {"agree": 1, "disagree": 0}}, "all methods": {"on_each_member's_sign": {"agree": 2, "disagree": 0}, "on_each_pair's_order": {"agree": 1, "disagree": 0}}, "HSE06-D3(BJ) against r²SCAN+rVV10": {"on_each_member's_sign": {"agree": 2, "disagree": 0}, "on_each_pair's_order": {"agree": 1, "disagree": 0}, "mean_difference": 0.0, "mean_absolute_difference_as_percent_of_the_mean_size": 0.0, "mean_absolute_difference_in_changes_between_members_as_percent_of_their_mean_size": 0.0}, "rev-vdW-DF2 against r²SCAN+rVV10": {"on_each_member's_sign": {"agree": 2, "disagree": 0}, "on_each_pair's_order": {"agree": 1, "disagree": 0}, "mean_difference": 0.03, "mean_absolute_difference_as_percent_of_the_mean_size": 4.3, "mean_absolute_difference_in_changes_between_members_as_percent_of_their_mean_size": 10.5}, "RPBE against r²SCAN+rVV10": {"on_each_member's_sign": {"agree": 2, "disagree": 0}, "on_each_pair's_order": {"agree": 1, "disagree": 0}, "mean_difference": 0.41, "mean_absolute_difference_as_percent_of_the_mean_size": 59.4, "mean_absolute_difference_in_changes_between_members_as_percent_of_their_mean_size": 26.3}, "ωB97M-V on a cluster against r²SCAN+rVV10": {"on_each_member's_sign": {"agree": 2, "disagree": 0}, "on_each_pair's_order": {"agree": 1, "disagree": 0}, "mean_difference": 0.15, "mean_absolute_difference_as_percent_of_the_mean_size": 21.7, "mean_absolute_difference_in_changes_between_members_as_percent_of_their_mean_size": 21.1}}}, {"quantity": "the saddle's energy from the gas, in eV", "methods_and_checks": ["Plane-wave PAW DFT on slabs in the DFT code, with no zero-point terms. A learned potential proposed the structures, r²SCAN+rVV10 converged them, and any other method is a single point on those. This sort of step missed our check against measurements. Against 3 measured activation energies of hydrides' and HCl's sticking on Si(001) and Ge(001), with zero-point terms added and the lowest of our mechanisms for each, r²SCAN+rVV10 was off by 0.33 eV on average (98% of their mean size), and too low in each. On the same structures the error was 0.26 eV (77%) in HSE06-D3(BJ), 0.21 eV (62%) in rev-vdW-DF2, 0.19 eV (57%) in RPBE. An apparent activation energy of sticking is only a rough measure of the saddle's energy from the gas. RPBE has no dispersion term, so can put a state that dispersion binds, as it does a large adsorbed molecule, far too high. The methods' agreement is therefore also counted without it. A value “on a cluster” is a hybrid's on the slab, corrected to the named method on a cluster that is cut from it, and so isn't independent of that hybrid's."], "members": [{"member": "Cl", "r²SCAN+rVV10": 0.26, "HSE06-D3(BJ)": 0.12, "rev-vdW-DF2": 0.35, "RPBE": 1.34, "ωB97M-V on a cluster": 0.32}, {"member": "H", "r²SCAN+rVV10": 0.07, "HSE06-D3(BJ)": -0.11, "rev-vdW-DF2": 0.11, "RPBE": 0.86, "ωB97M-V on a cluster": 0.02}], "agreement": {"margin": 0.03, "all methods but RPBE and ωB97M-V on a cluster": {"on_each_member's_sign": {"agree": 1, "disagree": 1}, "on_each_pair's_order": {"agree": 1, "disagree": 0}}, "all methods": {"on_each_member's_sign": {"agree": 1, "disagree": 1}, "on_each_pair's_order": {"agree": 1, "disagree": 0}}, "HSE06-D3(BJ) against r²SCAN+rVV10": {"on_each_member's_sign": {"agree": 1, "disagree": 1}, "on_each_pair's_order": {"agree": 1, "disagree": 0}, "mean_difference": -0.16, "mean_absolute_difference_as_percent_of_the_mean_size": 97.0, "mean_absolute_difference_in_changes_between_members_as_percent_of_their_mean_size": 21.1}, "rev-vdW-DF2 against r²SCAN+rVV10": {"on_each_member's_sign": {"agree": 2, "disagree": 0}, "on_each_pair's_order": {"agree": 1, "disagree": 0}, "mean_difference": 0.065, "mean_absolute_difference_as_percent_of_the_mean_size": 39.4, "mean_absolute_difference_in_changes_between_members_as_percent_of_their_mean_size": 26.3}, "RPBE against r²SCAN+rVV10": {"on_each_member's_sign": {"agree": 2, "disagree": 0}, "on_each_pair's_order": {"agree": 1, "disagree": 0}, "mean_difference": 0.935, "mean_absolute_difference_as_percent_of_the_mean_size": 566.7, "mean_absolute_difference_in_changes_between_members_as_percent_of_their_mean_size": 152.6}, "ωB97M-V on a cluster against r²SCAN+rVV10": {"on_each_member's_sign": {"agree": 1, "disagree": 0, "too_close_to_tell": 1}, "on_each_pair's_order": {"agree": 1, "disagree": 0}, "mean_difference": 0.005, "mean_absolute_difference_as_percent_of_the_mean_size": 33.3, "mean_absolute_difference_in_changes_between_members_as_percent_of_their_mean_size": 57.9}}}, {"quantity": "the adsorption energy, in eV", "methods_and_checks": ["Plane-wave PAW DFT on slabs in the DFT code, with no zero-point terms. A learned potential proposed the structures, r²SCAN+rVV10 converged them, and any other method is a single point on those. This sort of step missed our check against measurements. Against 3 measured activation energies of hydrides' and HCl's sticking on Si(001) and Ge(001), with zero-point terms added and the lowest of our mechanisms for each, r²SCAN+rVV10 was off by 0.33 eV on average (98% of their mean size), and too low in each. On the same structures the error was 0.26 eV (77%) in HSE06-D3(BJ), 0.21 eV (62%) in rev-vdW-DF2, 0.19 eV (57%) in RPBE. An apparent activation energy of sticking is only a rough measure of the saddle's energy from the gas. RPBE has no dispersion term, so can put a state that dispersion binds, as it does a large adsorbed molecule, far too high. The methods' agreement is therefore also counted without it. A value “on a cluster” is a hybrid's on the slab, corrected to the named method on a cluster that is cut from it, and so isn't independent of that hybrid's."], "members": [{"member": "Cl", "r²SCAN+rVV10": -0.62, "HSE06-D3(BJ)": -0.77, "rev-vdW-DF2": -0.57, "RPBE": 0.28, "ωB97M-V on a cluster": -0.76}, {"member": "H", "r²SCAN+rVV10": -0.43, "HSE06-D3(BJ)": -0.62, "rev-vdW-DF2": -0.4, "RPBE": 0.29, "ωB97M-V on a cluster": -0.59}], "agreement": {"margin": 0.03, "all methods but RPBE and ωB97M-V on a cluster": {"on_each_member's_sign": {"agree": 2, "disagree": 0}, "on_each_pair's_order": {"agree": 1, "disagree": 0}}, "all methods": {"on_each_member's_sign": {"agree": 0, "disagree": 2}, "on_each_pair's_order": {"agree": 0, "disagree": 0, "too_close_to_tell": 1}}, "HSE06-D3(BJ) against r²SCAN+rVV10": {"on_each_member's_sign": {"agree": 2, "disagree": 0}, "on_each_pair's_order": {"agree": 1, "disagree": 0}, "mean_difference": -0.17, "mean_absolute_difference_as_percent_of_the_mean_size": 32.4, "mean_absolute_difference_in_changes_between_members_as_percent_of_their_mean_size": 21.1}, "rev-vdW-DF2 against r²SCAN+rVV10": {"on_each_member's_sign": {"agree": 2, "disagree": 0}, "on_each_pair's_order": {"agree": 1, "disagree": 0}, "mean_difference": 0.04, "mean_absolute_difference_as_percent_of_the_mean_size": 7.6, "mean_absolute_difference_in_changes_between_members_as_percent_of_their_mean_size": 10.5}, "RPBE against r²SCAN+rVV10": {"on_each_member's_sign": {"agree": 0, "disagree": 2}, "on_each_pair's_order": {"agree": 0, "disagree": 0, "too_close_to_tell": 1}, "mean_difference": 0.81, "mean_absolute_difference_as_percent_of_the_mean_size": 154.3, "mean_absolute_difference_in_changes_between_members_as_percent_of_their_mean_size": 94.7}, "ωB97M-V on a cluster against r²SCAN+rVV10": {"on_each_member's_sign": {"agree": 2, "disagree": 0}, "on_each_pair's_order": {"agree": 1, "disagree": 0}, "mean_difference": -0.15, "mean_absolute_difference_as_percent_of_the_mean_size": 28.6, "mean_absolute_difference_in_changes_between_members_as_percent_of_their_mean_size": 10.5}}}, {"quantity": "the reaction energy, in eV", "methods_and_checks": ["Plane-wave PAW DFT on slabs in the DFT code, with no zero-point terms. A learned potential proposed the structures, r²SCAN+rVV10 converged them, and any other method is a single point on those. This sort of step missed our check against measurements. Against 3 measured activation energies of hydrides' and HCl's sticking on Si(001) and Ge(001), with zero-point terms added and the lowest of our mechanisms for each, r²SCAN+rVV10 was off by 0.33 eV on average (98% of their mean size), and too low in each. On the same structures the error was 0.26 eV (77%) in HSE06-D3(BJ), 0.21 eV (62%) in rev-vdW-DF2, 0.19 eV (57%) in RPBE. An apparent activation energy of sticking is only a rough measure of the saddle's energy from the gas. RPBE has no dispersion term, so can put a state that dispersion binds, as it does a large adsorbed molecule, far too high. The methods' agreement is therefore also counted without it. A value “on a cluster” is a hybrid's on the slab, corrected to the named method on a cluster that is cut from it, and so isn't independent of that hybrid's."], "members": [{"member": "Cl", "r²SCAN+rVV10": -1.33, "HSE06-D3(BJ)": -1.52, "rev-vdW-DF2": -0.96, "RPBE": 0.17, "ωB97M-V on a cluster": -1.4}, {"member": "H", "r²SCAN+rVV10": -1.79, "HSE06-D3(BJ)": -2.05, "rev-vdW-DF2": -1.49, "RPBE": -0.71, "ωB97M-V on a cluster": -1.94}], "agreement": {"margin": 0.03, "all methods but RPBE and ωB97M-V on a cluster": {"on_each_member's_sign": {"agree": 2, "disagree": 0}, "on_each_pair's_order": {"agree": 1, "disagree": 0}}, "all methods": {"on_each_member's_sign": {"agree": 1, "disagree": 1}, "on_each_pair's_order": {"agree": 1, "disagree": 0}}, "HSE06-D3(BJ) against r²SCAN+rVV10": {"on_each_member's_sign": {"agree": 2, "disagree": 0}, "on_each_pair's_order": {"agree": 1, "disagree": 0}, "mean_difference": -0.225, "mean_absolute_difference_as_percent_of_the_mean_size": 14.4, "mean_absolute_difference_in_changes_between_members_as_percent_of_their_mean_size": 15.2}, "rev-vdW-DF2 against r²SCAN+rVV10": {"on_each_member's_sign": {"agree": 2, "disagree": 0}, "on_each_pair's_order": {"agree": 1, "disagree": 0}, "mean_difference": 0.335, "mean_absolute_difference_as_percent_of_the_mean_size": 21.5, "mean_absolute_difference_in_changes_between_members_as_percent_of_their_mean_size": 15.2}, "RPBE against r²SCAN+rVV10": {"on_each_member's_sign": {"agree": 1, "disagree": 1}, "on_each_pair's_order": {"agree": 1, "disagree": 0}, "mean_difference": 1.29, "mean_absolute_difference_as_percent_of_the_mean_size": 82.7, "mean_absolute_difference_in_changes_between_members_as_percent_of_their_mean_size": 91.3}, "ωB97M-V on a cluster against r²SCAN+rVV10": {"on_each_member's_sign": {"agree": 2, "disagree": 0}, "on_each_pair's_order": {"agree": 1, "disagree": 0}, "mean_difference": -0.11, "mean_absolute_difference_as_percent_of_the_mean_size": 7.1, "mean_absolute_difference_in_changes_between_members_as_percent_of_their_mean_size": 17.4}}}]}